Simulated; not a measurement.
{"formula": "Ag2GaAlS4", "space_group": "I-4", "property": "doping limits", "method": {"name": "r²SCAN supercells of the charged native defects, at one k-point, corrected for their size, and set against HSE06's band edges", "program": "VASP 6.6.1, with our DFT code for the band edges and the permittivity, and pydefect 0.10.1 for the correction", "known_error": "Where two crystals' limits differed by 0.75 eV or more, the one with the lower value had reached the higher measured carrier density in 26 of 26 p-type pairs, mostly against three oxides, and 36 of 47 n-type ones, and in wide gaps the limits can be too hopeful by 0.7 eV or more."}, "notes": ["The limits are from vacancies of Ag, Ga, Al and S; interstitial Ag, Ga, Al and S; the antisites S on Ag, S on Ga, S on Al, Ag on S, Ga on S, Ga on Ag, Al on S, Al on Ag, Ag on Ga, Ag on Al and Ga on Al. Net charges are in brackets, with any spin. With its electrons paired, each is taken at its usual charges, or, if it has none, at growing charges of both signs, up to one that is too great for it, and beyond 4 only as far as its ions' full charges lead. Unpaired electrons are tried where one of those states has a level for them. A listed state needn't be the defect's stable one anywhere in the gap, and at a high charge may include carriers that the host traps beside it. The supercell has 48 atoms, and its images lie 10.5 Å apart. There, at one mean-value k-point, away from Γ, VASP relaxed 89 defect structures with PBEsol, and then, with r²SCAN, each defect's best at each charge that it held. A relaxation stops, often at its first step in the second functional, once it is predicted to gain under 4 meV more in the first or 8 meV in the second, and that gain is counted. One that runs out of steps may have up to 50 meV left. The size correction (after Kumagai and Oba) uses a static permittivity of 8.2 to 8.3 by axis.", "A limit is the Fermi level at which the first of these native defects costs nothing, and says nothing of whether a dopant dissolves or is shallow.", "The remaining notes are on the crystal's structure and ground state.", "r²SCAN puts Cu's and Ag's filled d levels too high, so such a compound's gap is typically 0.6 to 1.1 eV too narrow, and can close."], "structure": {"cell": {"a": 5.745, "c": 10.36}, "sites": [["Ag", "2a", 0, 0, 0], ["Ag", "2c", 0, 0.5, 0.25], ["Ga", "2b", 0, 0, 0.5], ["Al", "2d", 0, 0.5, 0.75], ["S", "8g", 0.2078, 0.2514, 0.6262]], "relaxed_in": "r²SCAN", "starting_structure": "a calculated one from the Open Quantum Materials Database"}, "values": {"host_band_gap_eV": 2.71, "p_type_limit_above_valence_band_eV": -0.09, "n_type_limit_below_conduction_band_eV": 0.88, "growth_for_these_limits": "the best for each doping"}, "ground_state": {"method": "r²SCAN", "program": "our DFT code", "energy_above_hull_meV_per_atom": 1, "magnetic_order": "none"}, "notes_on_the_results": {"notes": ["Aligned by the mean electrostatic potential, HSE06's valence-band top lies 0.52 eV below r²SCAN's, and its conduction-band bottom 0.17 eV above r²SCAN's, whose gap is 2.02 eV with the supercell's settings. The chemical potentials are bounded by the crystal's competing phases, calculated in our DFT code with r²SCAN at 0 K. Any lower form of its own formula is ignored. These energies put the crystal 1 meV per atom above its competing phases of other formulas, which is within the functional's error, so it is taken as level with them, which narrows the chemical potentials' range or fixes them.", "p-type limit: −0.09 eV, counted from the valence-band top into the gap, and so inside the band. Only with the Fermi level there would Ga on Ag (2+) cost nothing. In a gap this wide, the error in that edge leaves it open whether p-type doping is hindered. This is with chemical potentials, counted from the elements at 0 K, of −0.17 eV for Ag, −2.29 eV for Ga, −3.41 eV for Al and −0.04 eV for S, in equilibrium with solid AgAlS₂ from the Materials Project, solid AgGaS₂ from the Materials Project, solid AgS₂ (structure by analogy) and solid Ag₂S from the Materials Project. The limit depends on how stable solid AgS₂ really is, for which only a predicted structure was used.", "In that growth, with the Fermi level at the valence-band top, the formation energies, in the order in which the donors would pin it, are 0.19 eV for Ga on Ag (2+), 0.24 eV for Al on Ag (2+), 0.20 eV for interstitial Ag (+), 1.42 eV for interstitial Al (3+), 1.54 eV for interstitial Ga (3+), 1.21 eV for the S vacancy (2+), 2.01 eV for Ag on S (3+), 1.48 eV for S on Al (2+, spin 1/2), 1.59 eV for S on Ga (2+, spin 1/2), 2.84 eV for S on Al (3+), 2.27 eV for interstitial Ga (2+, spin 1/2), 3.63 eV for Ga on S (3+), 1.32 eV for S on Ag (+), 2.99 eV for interstitial Al (2+, spin 1/2), 4.71 eV for Al on S (3+), 1.61 eV for Ga on Ag (+, spin 1/2), 3.33 eV for Ag on S (2+, spin 1/2), 1.74 eV for S on Al (+), 1.83 eV for S on Ga (+), 4.03 eV for Ga on S (2+, spin 1/2), 2.10 eV for Ag on S (+), 2.33 eV for Al on Ag (+, spin 1/2), 5.52 eV for Al on S (2+, spin 1/2), 2.84 eV for interstitial Ga (+), 2.94 eV for the S vacancy (+, spin 1/2), 4.41 eV for Ga on S (+) and 5.99 eV for Al on S (+). Where a defect costs more at a greater charge, by these energies it never takes that charge with the Fermi level in the gap. Ga on Ag (2+) has 4 S at 2.35 Å, where Ag had 4 S at 2.56 Å.", "n-type limit: 0.88 eV, counted from the conduction-band bottom into the gap. With the Fermi level there, the Ag vacancy (−) costs nothing. This is with chemical potentials, counted from the elements at 0 K, of 0.00 eV for Ag, −1.79 eV for Ga, −2.90 eV for Al and −0.37 eV for S, in equilibrium with elemental Ag, solid AgAlS₂ from the Materials Project, solid AgGaS₂ from the Materials Project and solid Ag₂S from the Materials Project.", "In that growth, with the Fermi level at the conduction-band bottom, the formation energies, in the order in which the acceptors would pin it, are −0.88 eV for the Ag vacancy (−), −1.19 eV for Ag on Al (2−), −1.17 eV for Ag on Ga (2−), −0.84 eV for the Al vacancy (3−), −0.66 eV for the Ga vacancy (3−), −0.10 eV for Ag on Al (−, spin 1/2), −0.07 eV for Ag on Ga (−, spin 1/2), 0.00 eV for the Al vacancy (2−, spin 1/2), 0.14 eV for the Ga vacancy (2−, spin 1/2), 1.28 eV for interstitial S (2−), 0.83 eV for Ga on Al (−, spin 1/2), 1.91 eV for the S vacancy (2−), 1.94 eV for Ga on Al (2−), 6.51 eV for Ga on S (4−, spin 1/2), 5.12 eV for Ga on S (3−), 1.95 eV for the S vacancy (−, spin 1/2), 2.01 eV for interstitial S (−, spin 1/2), 6.75 eV for Al on S (3−), 4.61 eV for Ga on S (2−, spin 1/2), 3.05 eV for Ag on S (−), 6.44 eV for Al on S (2−, spin 1/2), 4.35 eV for Ga on S (−) and 5.97 eV for Al on S (−). Where a defect costs more at a greater charge, by these energies it never takes that charge with the Fermi level in the gap. For Ag on S (3−) there is only a rough estimate from PBEsol, by which it would pin the Fermi level later. Around the Ag vacancy (−), its 4 nearest S (at first 2.56 Å away) move about 0.1 Å inwards.", "HSE06 often falls short in a gap this wide. DD-RSH-CAM, a hybrid whose exact exchange follows the crystal's screening in r²SCAN, puts the band edges 3.3 eV apart, by our DFT code and without spin–orbit coupling. With its edges in place of HSE06's, the same defects would give a p-type limit of 0.32 eV and an n-type limit of 1.09 eV. In our tests on four oxides and nitrides, published n-type limits lay within about 0.2 eV of DD-RSH-CAM's, and three p-type ones between the two hybrids'.", "S on Ag (3+), S on Ag (2+), S on Ga (3+), Ga on S (5+), Ga on S (4+), Al on S (5+) and Al on S (4+) are left out, since each doesn't hold that charge here, and takes electrons from the valence band or from distant atoms. Ag on S (2−) is left out, since it doesn't hold that charge here, and gives electrons to the conduction band or to distant atoms. Whether a defect holds a charge was tested only in PBEsol or r²SCAN, so a state that is left out might be held with the Fermi level between r²SCAN's band edge and HSE06's. The p-type limit lies beyond r²SCAN's own band edge, so such a state could pin the Fermi level sooner. A hole or an electron in a wide orbital that is made of a band's own states is taken to move with that band's edge from r²SCAN to HSE06. The formation energies above include that change, which is 1.04 eV for S on Al (3+), 0.34 eV for Ga on Al (2−) and 0.17 eV for Ga on Al (−, spin 1/2)."]}, "run_times": {"this_property": ["Our DFT code, r²SCAN single point (8 atoms, 4×4×4 k-mesh): 5 s on 4 vCPUs (Intel Xeon 6975P-C).", "Our DFT code, HSE06 single point with band energies (8 atoms, 4×4×4 k-mesh, bands at 2 k-points): 46 s on 16 vCPUs (AMD EPYC).", "Our DFT code, r²SCAN single point with band energies (8 atoms, 5×5×5 k-mesh, bands at 4 k-points): 10 s on 4 vCPUs (AMD EPYC).", "Our DFT code, r²SCAN DFPT Γ-point phonons, permittivity and Born charges with their ground state (8 atoms, 5×5×5 k-mesh, further k-points of its own for the field's response): 37 s on 16 vCPUs (AMD EPYC).", "pydefect, finite-size charge corrections, 140 runs: 2 to 4 s each on 4 vCPUs, summing to 5.1 min.", "Our DFT code, r²SCAN DFPT permittivity and Born charges with their ground state (8 atoms, 5×5×5 k-mesh, further k-points of its own for the field's response): 97 s on 4 vCPUs (Intel Xeon Platinum 8259CL).", "Our DFT code, RPA@r²SCAN dielectric matrix at one q-point with its ground state (8 atoms, 4 k-points, 713 empty bands, 150 eV screening cutoff): 11 s on 16 vCPUs (AMD EPYC).", "Our DFT code, DD-RSH-CAM single point (8 atoms, 4×4×4 k-mesh): 26 s on 16 vCPUs (AMD EPYC).", "Our DFT code, DD-RSH-CAM's screened stand-in single point with band energies (8 atoms, 4×4×4 k-mesh, bands at 2 k-points): 59 s on 16 vCPUs (AMD EPYC).", "Its runs, timed or not, include those on the perfect crystal, and any on an element, but not those behind its hull of competing phases."]}}